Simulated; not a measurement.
{"formula": "VSeS", "space_group": "R-3m", "property": "one free layer's structure and bands, and the energy to peel it off the crystal", "method": {"name": "r²SCAN+rVV10", "program": "dft", "known_error": "Layers with moments or a Hubbard U are all but untested against measurement, and in our tests of r²SCAN+rVV10 on others its exfoliation energies lay within the wide scatter of measurements for three crystals and 35% under the one measurement for a fourth, and of gapless layers only graphene has been compared, whose work function it put 0.3 eV too low."}, "notes": ["The layer is polar, so its work functions are for its lower face and then its upper one, by the heights in its structure.", "The layer's values leave out spin–orbit coupling.", "The free layer keeps the order of spins that it has within the crystal, and no other was tried.", "r²SCAN can give a metal moments that the real one lacks, so the layer's may be false, and so may the bands that it has with them.", "The shortest contact between the crystal's layers is S–S.", "The layer was relaxed with about 14 Å of vacuum between its images, keeping its symmetry, and wasn't tested for distortions or unstable vibrations. Its cell is converged to about 0.3% by its stress, with any steps made between relaxations in fixed cells.", "The space group and the ground state are the bulk crystal's, as are the sizes of the errors in the later notes, though their warnings about the method hold for the layer too.", "The remaining notes are on the crystal's structure and ground state.", "Without a U, r²SCAN+rVV10 can turn an insulating sulfide or selenide with moments into a metal, as r²SCAN did GaV₄S₈ in our tests, though most such metals had no gap in HSE06 either.", "r²SCAN+rVV10 can give a metal moments that are too large, or that the real one lacks, and can choose the wrong order."], "caution": "Some of these results are doubtful; see the notes after them.", "structure": {"free_layer": {"layer_group_in_its_standard_setting": "p3m1", "cell": {"a": 3.328, "b": 3.328, "gamma": 120.0}, "columns": ["element", "x", "y", "height_Å", "moment_within_its_sphere_μB"], "atoms": [["V", 0.0, 0.0, 0.132, 1.12], ["Se", 0.6667, 0.3333, -1.478, -0.16], ["S", 0.3333, 0.6667, 1.478, -0.07]], "relaxed_in": "r²SCAN+rVV10"}, "bulk_crystal": {"cell": {"a": 3.328, "c": 36.158}, "sites": [["V", "6c", 0, 0, 0.0769], ["Se", "6c", 0, 0, 0.2119], ["S", "6c", 0, 0, 0.3731]], "relaxed_in": "r²SCAN+rVV10", "starting_structure": "a calculated one from the Alexandria database"}}, "values": {"exfoliation_energy_meV_per_Å2": 22.6, "exfoliation_energy_meV_per_atom": 72, "exfoliation_energy_from_a_better_stacking_meV_per_Å2": 22.9, "layer_band_gap_eV": 0.0, "layer_band_overlap_eV": 0.33, "layer_work_function_eV": [5.28, 5.65], "layer_step_in_vacuum_level_eV": 0.36, "layer_magnetic_order": "ferromagnetic", "layer_net_moment_μB_per_formula_unit": 1.05, "layer_thickness_between_outermost_nuclei_Å": 2.96, "layer_strain_when_freed_percent": 0.0, "layer_spacing_in_the_crystal_Å": 6.03, "shortest_contact_between_layers_Å": 3.46}, "ground_state": {"method": "r²SCAN+rVV10", "program": "dft", "energy_above_hull_meV_per_atom": 43, "magnetic_order": "ferromagnetic", "kind_of_order_is_decided_in_this_method": false}, "notes_on_the_results": {"notes": ["By an estimate from runs of rigid layers, the crystal would gain 0.3 meV/Å² by sliding its layers to another stacking.", "The layer's bands overlap only slightly, and the method makes gaps too narrow, so the real layer may have one.", "The remaining notes are on the crystal's structure and ground state.", "The crystal's relaxation began in space group C2/m with 6 atoms in the primitive cell, and ended within 0.03 Å of the higher symmetry of space group R-3m.", "The magnetic order is undecided, since the lowest states are too close to rank with confidence."]}, "run_times": {"this_property": ["r²SCAN+rVV10 single point, 9 runs (6 atoms, 1,734 k-points, spin-polarised): 22 to 64 s each on 16 vCPUs (AMD EPYC), summing to 7.1 min.", "r²SCAN+rVV10 single point, 2 runs (3 atoms, 289 k-points, spin-polarised, cell with vacuum): 11 to 28 s each on 4 vCPUs (AMD EPYC).", "r²SCAN+rVV10 relaxation in a fixed cell, 2 runs (3 atoms, 289 k-points, spin-polarised, cell with vacuum): 8 s (4 steps) and 9 s (3 steps) on 16 vCPUs (AMD EPYC).", "r²SCAN+rVV10 single point with band energies, 2 runs (3 atoms, 289 k-points, spin-polarised, cell with vacuum): 9 s (bands at 172 k-points) and 22 s (bands at 501 k-points) on 16 vCPUs (AMD EPYC).", "r²SCAN+rVV10 single point with band energies, 2 runs (3 atoms, 289 k-points, spin-polarised, cell with vacuum): 12 s (bands at 10 k-points) and 15 s (bands at 30 k-points) on 4 vCPUs (AMD EPYC).", "Together these used 2.2 vCPU-hours."]}}